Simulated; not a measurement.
{"formula": "K3NaO(NO2)2", "space_group": "Immm", "property": "electric field gradients and quadrupole couplings", "method": {"name": "r²SCAN", "program": "dft", "known_error": "In our tests on 74 crystals, 83 quadrupole couplings of various elements lay typically 10% from the measured ones, and within 25% four times in five, though small ones can be far off."}, "notes": ["The gradients are for atoms at rest. Vzz is the tensor's principal value of largest size. A coupling is the size of eQVzz/h, for the isotope's tabulated quadrupole moment Q (Stone, IAEA, INDC(NDS)-0833, 2021). A site's number counts its element's sites in the structure's order."], "values": {"sites": {"K1": {"Vzz_1e21_V_per_m2": -6.1, "asymmetry": 0.45, "isotope": "39K", "quadrupole_coupling_size_MHz": 8.89, "highest_NQR_line_MHz": 4.6}, "K2": {"Vzz_1e21_V_per_m2": -3.75, "asymmetry": 0.62, "isotope": "39K", "quadrupole_coupling_size_MHz": 5.47, "highest_NQR_line_MHz": 2.91}, "Na": {"Vzz_1e21_V_per_m2": -5.36, "asymmetry": 0.07, "Vzz_axis": "along a (towards a neighbouring O)", "isotope": "23Na", "quadrupole_coupling_size_MHz": 13.5, "highest_NQR_line_MHz": 6.75}, "N": {"Vzz_1e21_V_per_m2": -11.7, "asymmetry": 0.33, "isotope": "14N", "quadrupole_coupling_size_MHz": 5.8, "highest_NQR_line_MHz": 4.82}, "O1": {"Vzz_1e21_V_per_m2": -1.65, "asymmetry": 0.17, "isotope": "17O", "quadrupole_coupling_size_MHz": 1.02, "highest_NQR_line_MHz": 0.304}, "O2": {"Vzz_1e21_V_per_m2": -20.2, "asymmetry": 0.49, "isotope": "17O", "quadrupole_coupling_size_MHz": 12.5, "highest_NQR_line_MHz": 3.6}}}, "structure": {"cell": {"a": 4.456, "b": 5.493, "c": 16.077}, "sites": [["K", "2a", 0, 0, 0], ["K", "4j", 0.5, 0, 0.3366], ["Na", "2c", 0.5, 0.5, 0], ["N", "4j", 0.5, 0, 0.1231], ["O", "2d", 0.5, 0, 0.5], ["O", "8l", 0, 0.3064, 0.3354]], "relaxed_in": "r²SCAN", "starting_structure": "a calculated one, made by putting other elements into a structure from the Materials Project or the Crystallography Open Database and relaxing it with the learned potential PET-OMat"}, "ground_state": {"method": "r²SCAN", "program": "dft", "energy_above_hull_meV_per_atom": 55, "magnetic_order": "none"}, "notes_on_the_results": {"notes": ["The remaining notes are on the crystal's structure and ground state.", "At its size, the gap in r²SCAN is typically 20 to 40% too narrow, by our tests, and can be under half the real one."]}, "run_times": {"this_property": ["r²SCAN single point with electric field gradients (11 atoms, 240 k-points): 21 s on 4 vCPUs (Intel Xeon)."]}}